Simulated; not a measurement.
{"formula": "Sr2La4Sb3O2", "space_group": "I4/mmm", "property": "Bader charges", "method": {"name": "r²SCAN+rVV10, with Bader's analysis of the density", "program": "our DFT code", "known_error": "In our tests on over 100 crystals, our DFT code's and VASP's mean charges of an element differed by 0.01 e in the median, and by about 0.3 e at most, in perchlorates, where our DFT code's match a calculation with all the electrons."}, "notes": ["A Bader charge is not an oxidation state: in a salt it's usually smaller, and in an alloy it also counts how the atoms share the space.", "Our own script averages the atoms' charges, and gives any maximum of the density on a bond between two like atoms of a non-metal or metalloid to those atoms.", "Electrons between the atoms, as in an electride, count as an atom's unless the density has a maximum there.", "The values leave out spin–orbit coupling."], "values": {"mean_charges_e": {"Sr": 1.44, "La": 1.42, "Sb": -1.9, "O": -1.44}, "mean_basin_volumes_Å3": {"Sr": 21.4, "La": 23.5, "Sb": 50.0, "O": 15.1}}, "structure": {"cell": {"a": 4.899, "c": 26.402}, "sites": [["Sr", "4e", 0, 0, 0.3031], ["La", "8g", 0, 0.5, 0.082], ["Sb", "2a", 0, 0, 0], ["Sb", "4e", 0, 0, 0.1743], ["O", "4e", 0, 0, 0.3993]], "relaxed_in": "r²SCAN+rVV10", "starting_structure": "a calculated one from the Alexandria database"}, "ground_state": {"method": "r²SCAN+rVV10", "program": "our DFT code", "energy_above_hull_meV_per_atom": 33, "magnetic_order": "none"}, "run_times": {"this_property": ["Our DFT code, r²SCAN+rVV10 single point with Bader charges (11 atoms, 288 k-points): 40 s on 4 vCPUs (AMD EPYC)."]}}